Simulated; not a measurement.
{"material": "amorphous SiO₂/largely crystalline HfO₂ with an oxide layer of 50% B and 50% Mg", "family": "dipole layers between amorphous silica and largely crystalline hafnia", "design": {"dopant": "Mg", "codopant": "B", "share": 50}, "added_cations_1e14_per_cm2": {"B": 3.63, "Mg": 3.63}, "method": "Learned potentials made this structure. NEP89 quenched the two films, and PET-MAD relaxed them, and then, with every mass set to 25 u, melted the middle of the stack at 5000 K, held it at 3200 K for 4.5 ps, cooled it to 1400 K in 9 ps and then to 100 K, and relaxed it. r²SCAN at 500 eV (PAW, Γ point, dipole correction) then relaxed it for up to 12 steps, towards 0.12 eV/Å. Atoms tagged 0 stayed where the potentials put them, and those tagged 2 moved as one body. The undoped stacks' and crystalline oxides' values were calculated beforehand in the DFT code, with the same PAW files. A threshold shift is the vacuum step of a blank, which is the same stack with a layer of HfO₂, less this stack's.", "check_against_measurements": "This method missed its check: for six elements, differences between mean shifts were 0.32 V off, where 0.25 was allowed and predicting no change gives 0.44. That supports a large change's direction, and not its size. The other quantities are unchecked.", "limits": "There is no silicon channel, gate metal or fixed charge, and the layer was put at the interface by hand. The potentials have no explicit long-range electrostatics. PET-MAD's energies favour large dipoles more than r²SCAN's do, so it probably exaggerates differences between layers. The slab's free faces can set its gap. The melt's height is fixed by an assumed volume for each oxide, which the added thickness mostly repeats.", "note": "This is one small glass. Its step scatters from glass to glass by 0.6 to 1.2 V, depending on the layer, so only the mean of many is a prediction. A state's shares are as the DFT code divides it among the atoms, and another division would give other shares.", "zero_of_the_shifts": "The blank only adds HfO₂ to HfO₂, which should shift nothing, yet its vacuum step lies 0.26 ± 0.05 V from that of the stack with no layer, for an unknown cause. So the zero of these shifts is unsure by about that much, and those from the blank were mostly more negative than the measured ones. This layer's mean shift is negative from the blank and positive from the stack with no layer, so the calculation doesn't show which way it moves a threshold.", "threshold_shift_of_all_cells_V": {"mean": -0.23, "standard_error": 0.079, "cells": 127, "mean_from_the_stack_with_no_layer": 0.039}, "r2SCAN": {"vacuum_step_hafnia_less_silica_eV": -1.845, "slab_gap_eV": 3.411, "highest_filled_state_shares": {"O": 0.94, "Si": 0.03, "Hf": 0.0, "B": 0.0, "Mg": 0.02}, "lowest_empty_state_shares": {"O": 0.45, "Si": 0.0, "Hf": 0.54, "B": 0.01, "Mg": 0.0}, "threshold_shift_V": 0.2, "largest_force_left_eV_per_angstrom": 0.736, "dopants": {"B": {"effective_coordination_number": 2.95, "oxygen_bond_angstrom": 1.364, "share_of_its_oxygens_on_Si": 0.42, "share_of_its_oxygens_on_Hf": 0.67}, "Mg": {"effective_coordination_number": 3.95, "oxygen_bond_angstrom": 2.009, "share_of_its_oxygens_on_Si": 0.29, "share_of_its_oxygens_on_Hf": 0.71}}, "Si_O_Si_bridges": 42, "oxygens_on_one_Si": 13, "O_O_bonds": 0}, "structure_from_the_learned_potentials": {"cell_angstrom": [10.5, 10.5, 28.0], "elements": "O O O O O O Si Si Si O O O Si O Si Si Si Si O O O O O Si O O O Si O O Si O O O Si O O O Si O O Si O O O O O Si Si O Si O O O O O Si O O Si O Si O Si Si Si O O Si O O O O Hf Hf O Hf Hf O O Hf O O O Hf O O O O O O O Hf O Hf O O O O O Hf Hf O O O Hf Hf Hf O Hf O Hf O O O Hf O Hf O O O O O Hf O O O O O Hf O O Hf O Hf O O O Hf O O Hf Hf O O O B O B Mg O O B Mg O B Mg O O O Mg O", "tags": "110011000000110100011000011101011011011011000001000010111000010101010111122221121222212121222121212221222112111121121212212111122212111111112212111111111111111111", "positions_angstrom": [[10.046, 6.077, 12.674], [3.301, 5.462, 10.529], [2.245, 6.961, 5.838], [9.739, 0.756, 5.051], [9.399, 10.181, 11.453], [7.124, 10.107, 9.963], [4.377, 3.445, 6.619], [8.325, 4.834, 6.4], [2.793, 5.748, 6.766], [3.972, 4.904, 5.987], [1.731, 2.239, 8.69], [9.006, 8.667, 5.379], [5.628, 2.268, 16.21], [4.703, 9.32, 12.356], [6.05, 4.673, 8.627], [7.896, 0.166, 11.287], [5.438, 9.182, 6.456], [8.047, 7.608, 6.176], [8.058, 1.578, 6.822], [2.937, 2.902, 11.324], [3.899, 7.989, 10.246], [2.16, 9.079, 7.589], [0.265, 2.458, 6.628], [9.608, 6.411, 8.411], [4.755, 3.789, 8.18], [6.907, 3.85, 9.741], [0.64, 8.364, 12.357], [0.573, 9.753, 11.457], [3.973, 8.956, 5.78], [8.825, 4.122, 11.55], [6.451, 1.424, 6.7], [7.74, 1.791, 11.267], [0.978, 7.03, 14.802], [10.213, 9.863, 7.258], [9.946, 5.261, 11.276], [0.854, 4.598, 10.889], [1.187, 9.284, 5.181], [5.556, 6.062, 9.305], [5.888, 4.037, 13.826], [9.506, 5.06, 7.512], [9.424, 6.127, 9.993], [10.496, 7.412, 13.502], [5.422, 9.258, 8.099], [1.712, 4.614, 7.238], [3.032, 2.526, 6.506], [6.487, 8.022, 6.049], [5.645, 2.652, 5.988], [4.0, 6.519, 9.55], [9.346, 2.083, 5.962], [3.34, 6.514, 8.079], [2.411, 8.58, 6.053], [6.914, 4.845, 7.246], [5.182, 9.781, 19.17], [8.411, 7.38, 7.785], [0.501, 9.416, 9.765], [10.322, 2.172, 13.962], [2.406, 4.377, 11.34], [0.404, 7.352, 8.182], [8.251, 6.157, 5.463], [1.647, 2.975, 7.26], [6.047, 0.08, 5.896], [3.81, 9.409, 11.003], [5.942, 1.275, 8.233], [7.456, 3.376, 11.176], [10.173, 9.781, 5.637], [5.798, 10.441, 9.115], [8.738, 3.546, 5.478], [4.491, 0.136, 10.089], [0.667, 8.96, 8.202], [6.351, 3.738, 12.332], [2.346, 10.072, 11.134], [4.31, 4.105, 14.069], [2.385, 4.916, 12.919], [1.992, 4.452, 21.416], [8.989, 4.446, 21.422], [0.24, 0.31, 21.125], [0.246, 7.035, 22.518], [7.454, 8.115, 18.598], [3.598, 6.363, 17.248], [7.243, 5.561, 21.138], [7.746, 8.981, 15.231], [7.243, 0.312, 21.132], [5.495, 5.892, 22.949], [0.225, 3.032, 20.934], [3.742, 1.782, 22.517], [2.085, 9.345, 19.37], [1.99, 0.642, 22.935], [3.605, 0.986, 18.483], [5.489, 3.08, 22.902], [9.315, 4.109, 15.175], [2.001, 8.335, 22.881], [3.759, 8.284, 20.929], [0.237, 1.784, 22.517], [6.028, 8.942, 14.282], [3.75, 7.037, 22.517], [9.891, 2.236, 16.883], [8.996, 8.332, 22.895], [8.86, 1.842, 19.045], [1.996, 5.895, 22.941], [1.984, 3.082, 22.884], [5.496, 9.697, 21.413], [0.247, 8.752, 18.787], [8.992, 0.637, 22.942], [3.745, 0.312, 21.123], [5.5, 8.334, 22.892], [7.215, 3.112, 18.808], [8.821, 0.494, 17.479], [5.495, 4.446, 21.425], [0.154, 10.117, 17.354], [2.764, 0.576, 16.567], [1.954, 4.049, 19.334], [8.022, 5.46, 15.803], [5.487, 0.637, 22.94], [9.182, 4.324, 19.26], [2.274, 4.444, 15.215], [7.24, 1.783, 22.524], [9.232, 7.226, 18.73], [8.991, 9.696, 21.415], [8.894, 9.662, 19.269], [8.998, 5.89, 22.946], [3.75, 3.033, 20.936], [7.344, 9.591, 17.241], [3.747, 5.559, 21.133], [1.794, 6.153, 16.404], [8.518, 0.326, 15.379], [5.383, 4.267, 19.32], [1.899, 2.361, 17.392], [8.983, 3.08, 22.9], [7.238, 3.03, 20.939], [1.994, 9.701, 21.409], [5.605, 1.706, 19.242], [0.242, 5.558, 21.132], [3.698, 3.03, 18.79], [7.747, 7.306, 16.505], [0.138, 2.969, 18.694], [7.001, 1.937, 17.075], [0.859, 0.352, 12.77], [7.187, 4.674, 17.381], [0.647, 3.139, 15.617], [5.61, 7.278, 18.603], [0.24, 8.283, 20.932], [7.248, 7.037, 22.524], [3.683, 8.148, 18.541], [7.249, 8.281, 20.934], [6.997, 10.151, 12.565], [6.399, 2.756, 14.788], [3.009, 4.493, 14.013], [9.132, 7.985, 14.202], [4.863, 0.596, 18.971], [10.484, 5.812, 18.904], [1.648, 1.223, 14.936], [4.566, 1.098, 15.903], [5.883, 9.47, 13.038], [2.703, 1.489, 10.099], [4.766, 3.419, 17.014], [0.754, 1.159, 13.797], [8.495, 2.202, 14.789], [1.315, 7.136, 18.14], [3.225, 9.2, 16.95], [0.508, 4.73, 17.2], [5.338, 5.499, 17.729], [6.589, 5.332, 14.483]]}, "structure_after_r2SCAN": {"cell_angstrom": [10.5, 10.5, 28.0], "elements": "O O O O O O Si Si Si O O O Si O Si Si Si Si O O O O O Si O O O Si O O Si O O O Si O O O Si O O Si O O O O O Si Si O Si O O O O O Si O O Si O Si O Si Si Si O O Si O O O O Hf Hf O Hf Hf O O Hf O O O Hf O O O O O O O Hf O Hf O O O O O Hf Hf O O O Hf Hf Hf O Hf O Hf O O O Hf O Hf O O O O O Hf O O O O O Hf O O Hf O Hf O O O Hf O O Hf Hf O O O B O B Mg O O B Mg O B Mg O O O Mg O", "tags": "110011000000110100011000011101011011011011000001000010111000010101010111122221121222212121222121212221222112111121121212212111122212111111112212111111111111111111", "positions_angstrom": [[10.188, 6.117, 12.495], [3.197, 5.482, 10.564], [2.245, 6.961, 5.838], [9.739, 0.756, 5.051], [9.302, 10.294, 11.409], [7.015, 10.189, 10.041], [4.377, 3.445, 6.619], [8.325, 4.834, 6.4], [2.793, 5.748, 6.766], [3.972, 4.904, 5.987], [1.731, 2.239, 8.69], [9.006, 8.667, 5.379], [5.664, 2.669, 15.718], [4.619, 9.402, 12.273], [6.05, 4.673, 8.627], [7.798, 0.23, 11.347], [5.438, 9.182, 6.456], [8.047, 7.608, 6.176], [8.058, 1.578, 6.822], [2.957, 2.863, 11.261], [3.913, 7.956, 10.231], [2.16, 9.079, 7.589], [0.265, 2.458, 6.628], [9.608, 6.411, 8.411], [4.755, 3.789, 8.18], [7.029, 3.753, 9.558], [0.493, 8.568, 12.298], [0.491, 9.89, 11.338], [3.973, 8.956, 5.78], [8.775, 4.124, 11.556], [6.451, 1.424, 6.7], [7.574, 1.86, 11.504], [1.06, 7.248, 14.532], [10.213, 9.863, 7.258], [9.935, 5.207, 11.187], [0.778, 4.465, 10.712], [1.187, 9.284, 5.181], [5.53, 5.998, 9.389], [5.89, 4.527, 13.422], [9.506, 5.06, 7.512], [9.368, 6.113, 9.97], [10.471, 7.481, 13.334], [5.422, 9.258, 8.099], [1.712, 4.614, 7.238], [3.032, 2.526, 6.506], [6.487, 8.022, 6.049], [5.645, 2.652, 5.988], [3.965, 6.475, 9.564], [9.346, 2.083, 5.962], [3.34, 6.514, 8.079], [2.411, 8.58, 6.053], [6.914, 4.845, 7.246], [5.278, 10.298, 18.652], [8.411, 7.38, 7.785], [0.4, 9.499, 9.708], [10.349, 2.555, 13.423], [2.316, 4.288, 11.239], [0.404, 7.352, 8.182], [8.251, 6.157, 5.463], [1.647, 2.975, 7.26], [6.047, 0.08, 5.896], [3.746, 9.398, 10.913], [5.942, 1.275, 8.233], [7.404, 3.432, 11.07], [10.173, 9.781, 5.637], [5.744, 10.459, 9.1], [8.738, 3.546, 5.478], [4.402, 0.141, 10.009], [0.667, 8.96, 8.202], [6.193, 4.082, 11.922], [2.289, 10.019, 11.017], [4.351, 4.822, 13.671], [2.08, 4.706, 12.86], [2.033, 4.974, 20.866], [9.03, 4.968, 20.873], [0.281, 0.832, 20.575], [0.286, 7.557, 21.968], [7.461, 8.628, 18.094], [3.728, 6.829, 16.872], [7.284, 6.083, 20.588], [7.697, 9.336, 14.826], [7.284, 0.834, 20.582], [5.535, 6.413, 22.399], [0.265, 3.554, 20.384], [3.782, 2.304, 21.968], [2.106, 9.906, 18.824], [2.031, 1.164, 22.385], [3.712, 1.478, 17.939], [5.53, 3.602, 22.352], [9.313, 4.516, 14.624], [2.041, 8.857, 22.331], [3.8, 8.806, 20.379], [0.277, 2.305, 21.967], [5.821, 9.034, 14.266], [3.791, 7.559, 21.967], [9.996, 2.665, 16.314], [9.037, 8.854, 22.345], [8.929, 2.353, 18.456], [2.037, 6.417, 22.391], [2.025, 3.604, 22.334], [5.536, 10.219, 20.863], [0.292, 9.257, 18.233], [9.033, 1.159, 22.392], [3.786, 0.834, 20.573], [5.541, 8.855, 22.342], [7.278, 3.618, 18.243], [8.878, 0.988, 16.902], [5.536, 4.968, 20.875], [0.194, 10.54, 16.733], [2.778, 1.015, 16.11], [2.021, 4.616, 18.783], [8.152, 6.011, 15.242], [5.528, 1.159, 22.39], [9.177, 4.833, 18.761], [2.46, 4.757, 15.109], [7.28, 2.305, 21.975], [9.274, 7.758, 18.114], [9.032, 10.218, 20.866], [8.961, 10.189, 18.72], [9.039, 6.412, 22.396], [3.79, 3.555, 20.386], [7.388, 10.079, 16.716], [3.788, 6.081, 20.583], [1.92, 6.497, 16.137], [8.51, 0.707, 14.791], [5.453, 4.794, 18.77], [1.925, 2.776, 17.007], [9.024, 3.602, 22.35], [7.278, 3.552, 20.39], [2.034, 10.223, 20.859], [5.662, 2.227, 18.751], [0.282, 6.08, 20.582], [3.758, 3.539, 18.25], [7.458, 7.712, 16.153], [0.205, 3.483, 18.132], [7.037, 2.334, 16.566], [0.86, 0.645, 12.413], [7.295, 5.109, 16.799], [0.617, 3.63, 15.035], [5.654, 7.801, 18.241], [0.28, 8.805, 20.382], [7.288, 7.559, 21.974], [3.735, 8.611, 18.089], [7.29, 8.803, 20.384], [6.982, 10.055, 12.629], [6.385, 3.21, 14.306], [3.016, 4.764, 13.842], [9.03, 7.781, 14.13], [4.952, 1.11, 18.45], [10.454, 6.318, 18.439], [1.7, 1.719, 14.452], [4.581, 1.525, 15.373], [5.729, 9.506, 13.025], [2.696, 1.443, 10.059], [4.833, 3.836, 16.5], [0.799, 1.56, 13.362], [8.48, 2.571, 14.056], [1.401, 7.585, 17.769], [3.264, 9.652, 16.485], [0.444, 5.17, 16.754], [5.542, 6.087, 17.225], [6.739, 5.793, 13.923]]}, "run_times": ["melt and quench of 2 cells with the learned potential PET-MAD, 64 runs (162 atoms): 2,674 to 4,575 s each on 4 vCPUs (AMD EPYC, Intel Xeon).", "r²SCAN relaxation, 128 runs (162 atoms): 99 to 1,332 s each on 16 vCPUs (AMD EPYC, Intel Xeon).", "HSE06 single point, 4 runs (162 atoms): 365 to 832 s each on 16 vCPUs (AMD EPYC, Intel Xeon)."]}